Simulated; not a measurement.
{"formula": "MoFe3", "space_group": "P4/mmm", "property": "relaxed structure and formation energy", "method": {"name": "r²SCAN", "program": "dft", "known_error": "On magnetic metals in our tests, it missed measured formation enthalpies by 0.08 eV per atom and volumes by 2% on average. Its competing phases and elements may have used any of our builds. Put on one zero, their energies agreed within 0.13 meV per atom in nine of ten, but about one magnetic run in fifty ended in another state."}, "notes": ["A learned potential took the relaxation's first steps, and DFT finished it. No distortion of lower symmetry was looked for, except any that an order of spins or orbitals brings, so the crystal may be unstable against one.", "The hull is built from a list of measured and predicted phases of these elements, in the same method. Most of those were relaxed by a learned potential and then loosely by DFT, which in a few left the potential's cell as it was.", "In our tests the cohesive energies of 22 transition metals missed by 0.4 eV per atom on average, and a compound carries its elements' errors in proportion.", "The states at the Fermi level are averaged over about 0.1 eV.", "A label such as Fe1 counts that element's sites, in the structure's order.", "The formation energy is relative to bcc Mo and ferromagnetic bcc Fe.", "r²SCAN puts the magnetic metals Cr, Fe and Co too low in energy beside many of their compounds, so one that has been made can seem unstable, most of all where that element is among its competing phases. In our tests, the formation energies of CoSb, Co₂P, Zr₂Co, HfCo₂, FeGe, FeSi and Cr₃Si lay about 0.1 to 0.2 eV per atom above measured ones, but those of Pt's alloys with Cr or Fe (CrPt₃, FePt, FePt₃ and Fe₃Pt) lay about as far below.", "r²SCAN can give a metal moments that are too large, or that the real one lacks, and can choose the wrong order."], "values": {"formation_energy_eV_per_atom": 0.099, "energy_above_hull_meV_per_atom": 99, "cohesive_energy_eV_per_atom": 4.81, "band_gap_eV": 0.0, "states_at_fermi_level_per_eV_per_atom": 0.56, "unenhanced_sommerfeld_coefficient_mJ_per_K2_per_mol_of_atoms": 1.33, "density_g_per_cm3": 8.68, "volume_Å3_per_atom": 12.61, "magnetic_order": "ferromagnetic", "kind_of_order_is_decided_in_this_method": true, "net_moment_μB_per_formula_unit": 6.9, "dimensions_of_bonding": 3, "is_polar": false, "nearest_neighbours_Å": {"Fe–Fe": 2.48, "Mo–Fe": 2.6}, "neighbours": {"Mo": "10 Fe (8 at 2.60 and 2 at 2.99 Å) and 4 Mo at 2.90 Å", "Fe1": "12 Fe (8 at 2.48 and 4 at 2.90 Å) and 2 Mo at 2.99 Å", "Fe2": "9 Fe (4 at 2.48, 1 at 2.80 and 4 at 2.90 Å) and 4 Mo at 2.60 Å"}, "lowest_mixture_of_other_formulas": [{"formula": "Fe", "share_of_atoms": 0.75}, {"formula": "Mo", "share_of_atoms": 0.25}], "energy_above_that_mixture_meV_per_atom": 99}, "structure": {"cell": {"a": 2.902, "c": 5.988}, "sites": [["Mo", "1a", 0, 0, 0], ["Fe", "1b", 0, 0, 0.5], ["Fe", "2h", 0.5, 0.5, 0.2661]], "relaxed_in": "r²SCAN", "before_relaxation": {"source": "a calculated one from the Alexandria database", "space_group": "P4/mmm", "cell": {"a": 2.907, "c": 5.945}, "sites": [["Mo", "1a", 0, 0, 0], ["Fe", "1b", 0, 0, 0.5], ["Fe", "2h", 0.5, 0.5, 0.2662]]}}, "notes_on_the_results": {"notes": ["Another structure of this formula, one built by analogy with a form of MoNi₃, in space group Pmmn, lies 135 meV per atom above the crystal."]}, "run_times": {"relaxation_and_ground_state": ["The learned potential PET-OMat, first guess at the structure, which DFT may not use (4 atoms): 7 s on 4 vCPUs (AMD EPYC).", "r²SCAN single point, 3 runs (4 atoms, spin-polarised): from 7 s (192 k-points) to 14 s (968 k-points, light settings) on 4 vCPUs (AMD EPYC), summing to 31 s.", "r²SCAN relaxation (4 atoms, 810 k-points, spin-polarised, 6 steps): 13 s on 4 vCPUs (Intel Xeon).", "r²SCAN relaxation, 3 runs (spin-polarised): from 11 s (8 atoms, 392 k-points, 6 steps) to 31 s (8 atoms, 392 k-points, 9 steps) on 16 vCPUs (Intel Xeon), summing to 60 s.", "r²SCAN single point, 15 runs: from 4 s (4 atoms, 968 k-points, light settings) to 21 s (8 atoms, 864 k-points, spin-polarised) on 4 vCPUs, summing to 2.9 min.", "r²SCAN single point, 3 runs (spin-polarised, light settings): from 7 s (16 atoms, 256 k-points) to 17 s (8 atoms, 512 k-points) on 16 vCPUs, summing to 33 s.", "r²SCAN single point with band energies (4 atoms, 4,096 k-points, bands at 378 k-points, spin-polarised): 17 s on 16 vCPUs (Intel Xeon).", "Together these used 44 vCPU-minutes."]}}